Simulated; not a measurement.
{"material": "amorphous SiO₂/largely crystalline HfO₂ with an oxide layer of 50% B and 50% Ba, at 10.9×10¹⁴ cations/cm²", "family": "thinner and thicker dipole layers between amorphous silica and largely crystalline hafnia", "design": {"dopant": "B", "codopant": "Ba", "share": 50, "cations": 12}, "added_cations_1e14_per_cm2": {"B": 5.44, "Ba": 5.44}, "method": "Learned potentials made this structure. NEP89 quenched the two films, and PET-MAD relaxed them, and then, with every mass set to 25 u, melted the middle of the stack at 5000 K, held it at 3200 K for 4.5 ps, cooled it to 1400 K in 9 ps and then to 100 K, and relaxed it. r²SCAN at 500 eV (PAW, Γ point, dipole correction) then relaxed it for up to 12 steps, towards 0.12 eV/Å. Atoms tagged 0 stayed where the potentials put them, and those tagged 2 moved as one body. The undoped stacks' and crystalline oxides' values were calculated beforehand in the DFT code, with the same PAW files. A threshold shift is the vacuum step of a blank, which is the same stack with a layer of HfO₂, less this stack's. The blank's layer has as many cations as this one. What HSE06 adds to the blank is taken from a blank with eight. No cell was tested for whether bonds still join the silica to the hafnia.", "check_against_measurements": "At this dose the method failed its check. With La, Al and Y, mean shifts from the blank were 0.37 V off, where predicting no shift gives 0.29, though the three came out in the measured order. From the stack with no layer, which wasn't the check's zero, they were 0.20 V off. The measured values were interpolated or scaled from other doses, and the other elements and quantities are unchecked at this one. No measured shift was compared for B. No measured shift was compared for Ba.", "limits": "There is no silicon channel, gate metal or fixed charge, and the layer was put at the interface by hand. The potentials have no explicit long-range electrostatics. PET-MAD's energies favour large dipoles more than r²SCAN's do, so it probably exaggerates differences between layers. The slab's free faces can set its gap. The melt's height is fixed by an assumed volume for each oxide, which the added thickness mostly repeats.", "note": "This is one small glass. Its step scatters from glass to glass by 0.6 to 1.2 V, depending on the layer, so only the mean of many is a prediction. A state's shares are as the DFT code divides it among the atoms, and another division would give other shares.", "zero_of_the_shifts": "The blank only adds HfO₂ to HfO₂, which should shift nothing, yet its vacuum step lies 0.41 ± 0.05 V from that of the stack with no layer, for an unknown cause. So the zero of these shifts is unsure by about that much, and those from the blank were mostly more negative than the measured ones.", "threshold_shift_of_all_cells_V": {"mean": -1.171, "standard_error": 0.091, "cells": 126, "mean_from_the_stack_with_no_layer": -0.758}, "r2SCAN": {"vacuum_step_hafnia_less_silica_eV": 0.506, "slab_gap_eV": 3.213, "highest_filled_state_shares": {"Si": 0.0, "O": 0.94, "Hf": 0.04, "Ba": 0.02, "B": 0.0}, "lowest_empty_state_shares": {"Si": 0.23, "O": 0.73, "Hf": 0.0, "Ba": 0.04, "B": 0.01}, "threshold_shift_V": -2.329, "largest_force_left_eV_per_angstrom": 0.291, "dopants": {"B": {"effective_coordination_number": 2.79, "oxygen_bond_angstrom": 1.355, "share_of_its_oxygens_on_Si": 0.07, "share_of_its_oxygens_on_Hf": 0.36}, "Ba": {"effective_coordination_number": 5.12, "oxygen_bond_angstrom": 2.664, "share_of_its_oxygens_on_Si": 0.3, "share_of_its_oxygens_on_Hf": 0.48}}, "Si_O_Si_bridges": 46, "oxygens_on_one_Si": 4, "O_O_bonds": 0}, "structure_from_the_learned_potentials": {"cell_angstrom": [10.5, 10.5, 30.0], "elements": "Si Si Si O O O O O Si O O O O O O O O O Si O Si O O O Si O O O O O Si O Si O O Si Si O Si Si Si O O O Si O O O Si O O Si O Si Si O O O O O O O O Si O O O Si Si O Si Si Hf O O Hf Hf O Hf O O O O O O Hf O Hf O Hf Hf O O Hf Hf O O O O Hf O O Hf O O O O Hf Hf Hf O Hf O O O O O Hf O O O O O Hf O Hf Hf O Hf O O O Hf O Hf O O O O O Hf O O O Ba O Ba Ba O O Ba Ba O B O O O O O O O Ba O O O B B O B B B", "tags": "101000110010010110110100101010110101100011110110011011010001100101011000122122212221121222221212122211121121112211112121112121221111222221211121111111111111111111111111111", "positions_angstrom": [[5.15, 9.48, 10.235], [5.356, 6.507, 5.63], [5.508, 1.631, 8.954], [4.18, 5.397, 5.469], [1.628, 4.806, 5.397], [1.114, 8.47, 7.564], [4.75, 2.339, 10.192], [4.782, 3.826, 12.311], [8.049, 5.33, 5.841], [6.78, 2.412, 8.294], [0.14, 1.695, 12.389], [6.089, 2.103, 5.778], [2.906, 4.525, 7.693], [2.639, 2.4, 11.946], [0.042, 10.028, 5.765], [0.028, 4.077, 11.473], [4.647, 6.503, 12.436], [6.75, 5.894, 5.036], [2.957, 5.571, 8.968], [5.822, 9.355, 11.703], [1.043, 8.726, 5.972], [5.574, 8.089, 9.498], [2.514, 9.02, 5.412], [9.442, 9.755, 8.098], [0.377, 1.94, 9.188], [4.476, 9.098, 7.316], [3.534, 9.537, 10.264], [7.927, 3.803, 6.35], [1.918, 10.253, 12.171], [8.487, 1.21, 6.547], [0.37, 4.603, 9.971], [1.395, 1.088, 10.093], [0.017, 8.71, 8.722], [1.517, 5.731, 9.792], [3.513, 2.834, 5.756], [1.529, 1.242, 11.715], [9.553, 2.667, 11.622], [0.571, 7.324, 5.311], [4.574, 1.642, 6.129], [4.758, 7.742, 8.15], [4.253, 2.403, 11.74], [9.489, 2.074, 10.061], [5.939, 0.173, 9.513], [4.681, 1.051, 12.552], [0.358, 5.767, 5.75], [0.957, 3.424, 9.067], [0.851, 8.954, 10.09], [5.62, 6.753, 7.212], [9.351, 6.058, 8.276], [4.031, 5.196, 10.123], [9.349, 5.027, 9.497], [4.083, 9.208, 5.735], [6.556, 5.416, 11.061], [3.489, 7.426, 13.149], [9.804, 0.37, 6.969], [9.532, 7.466, 9.065], [4.896, 7.964, 5.01], [0.142, 5.61, 7.371], [4.504, 1.344, 7.734], [8.255, 2.886, 12.437], [2.777, 6.66, 14.324], [0.369, 1.413, 7.674], [4.37, 0.25, 5.311], [5.048, 5.25, 11.44], [9.456, 5.36, 5.015], [2.427, 7.739, 11.897], [3.315, 7.041, 8.316], [2.155, 9.087, 11.062], [5.16, 10.066, 13.026], [8.207, 6.273, 7.162], [3.06, 4.377, 6.07], [7.349, 2.369, 6.758], [6.243, 7.518, 19.517], [9.943, 5.22, 24.933], [6.446, 8.027, 24.989], [8.244, 10.375, 20.908], [1.197, 9.178, 24.558], [9.945, 10.47, 24.934], [8.194, 3.928, 24.562], [9.721, 9.077, 20.666], [1.195, 7.708, 23.167], [1.193, 5.184, 22.975], [2.944, 5.221, 24.929], [9.678, 6.641, 17.204], [8.05, 8.898, 13.815], [2.945, 1.345, 23.459], [0.944, 0.65, 15.114], [8.197, 9.177, 24.562], [6.442, 2.778, 24.99], [6.444, 1.341, 23.464], [1.194, 3.928, 24.557], [8.192, 2.457, 23.176], [2.842, 9.103, 21.122], [2.946, 6.595, 23.459], [8.385, 5.182, 20.848], [4.703, 10.434, 22.976], [2.901, 7.57, 17.556], [2.946, 8.031, 24.984], [4.7, 5.185, 22.977], [4.695, 3.928, 24.559], [9.491, 8.864, 17.711], [10.017, 6.421, 21.319], [1.154, 10.3, 20.753], [8.196, 7.708, 23.173], [6.153, 2.045, 17.416], [9.527, 2.208, 15.555], [8.194, 5.181, 22.979], [2.876, 7.641, 19.512], [10.083, 7.594, 19.328], [3.042, 2.337, 19.621], [4.697, 7.709, 23.171], [9.943, 1.342, 23.462], [2.946, 1.092, 21.334], [9.998, 3.95, 20.661], [2.948, 6.343, 21.289], [6.386, 6.063, 21.284], [8.194, 10.432, 22.979], [6.4, 2.244, 19.512], [6.444, 5.218, 24.936], [9.918, 1.031, 21.314], [2.906, 3.758, 21.218], [1.17, 6.314, 19.323], [1.193, 10.434, 22.975], [6.861, 10.253, 17.391], [9.948, 8.03, 24.985], [4.604, 10.104, 20.897], [4.698, 9.178, 24.56], [1.193, 2.457, 23.168], [1.225, 4.891, 20.774], [4.598, 8.758, 19.401], [6.551, 1.243, 21.327], [6.606, 9.056, 20.856], [6.446, 6.592, 23.463], [4.695, 2.459, 23.17], [9.944, 6.593, 23.461], [6.445, 10.468, 24.938], [2.946, 10.471, 24.928], [7.647, 3.743, 19.632], [2.943, 2.781, 24.983], [4.636, 6.216, 19.274], [4.514, 5.041, 20.913], [7.796, 0.638, 19.003], [9.945, 2.78, 24.987], [1.241, 8.886, 19.235], [2.883, 5.208, 16.999], [0.435, 4.805, 16.375], [7.342, 3.297, 14.681], [10.055, 2.668, 18.39], [4.716, 0.926, 19.43], [3.684, 2.191, 17.393], [2.392, 9.91, 16.904], [7.822, 7.41, 11.351], [6.696, 8.387, 17.785], [9.545, 7.95, 16.732], [8.754, 5.204, 15.489], [8.185, 6.692, 19.49], [1.763, 3.776, 19.01], [4.957, 0.194, 16.757], [9.722, 8.184, 15.39], [9.644, 7.34, 13.152], [4.12, 8.938, 13.561], [0.607, 5.404, 13.78], [6.292, 10.438, 14.09], [7.907, 10.348, 15.735], [4.868, 3.503, 19.675], [4.836, 1.514, 17.199], [9.758, 5.47, 16.341], [1.483, 1.031, 19.19], [7.453, 9.876, 14.565], [9.183, 8.104, 14.137], [10.461, 1.402, 15.273]]}, "structure_after_r2SCAN": {"cell_angstrom": [10.5, 10.5, 30.0], "elements": "Si Si Si O O O O O Si O O O O O O O O O Si O Si O O O Si O O O O O Si O Si O O Si Si O Si Si Si O O O Si O O O Si O O Si O Si Si O O O O O O O O Si O O O Si Si O Si Si Hf O O Hf Hf O Hf O O O O O O Hf O Hf O Hf Hf O O Hf Hf O O O O Hf O O Hf O O O O Hf Hf Hf O Hf O O O O O Hf O O O O O Hf O Hf Hf O Hf O O O Hf O Hf O O O O O Hf O O O Ba O Ba Ba O O Ba Ba O B O O O O O O O Ba O O O B B O B B B", "tags": "101000110010010110110100101010110101100011110110011011010001100101011000122122212221121222221212122211121121112211112121112121221111222221211121111111111111111111111111111", "positions_angstrom": [[5.24, 9.461, 10.221], [5.356, 6.507, 5.63], [5.53, 1.598, 8.949], [4.18, 5.397, 5.469], [1.628, 4.806, 5.397], [1.114, 8.47, 7.564], [4.806, 2.269, 10.216], [4.807, 3.852, 12.261], [8.049, 5.33, 5.841], [6.78, 2.412, 8.294], [0.208, 1.681, 12.393], [6.089, 2.103, 5.778], [2.906, 4.525, 7.693], [2.752, 2.309, 11.992], [0.042, 10.028, 5.765], [0.065, 4.052, 11.454], [4.86, 6.556, 12.266], [6.75, 5.894, 5.036], [2.958, 5.569, 8.966], [6.005, 9.385, 11.644], [1.043, 8.726, 5.972], [5.595, 8.054, 9.486], [2.514, 9.02, 5.412], [9.442, 9.755, 8.098], [0.414, 1.926, 9.202], [4.476, 9.098, 7.316], [3.621, 9.553, 10.29], [7.927, 3.803, 6.35], [1.935, 10.196, 12.16], [8.487, 1.21, 6.547], [0.378, 4.59, 9.959], [1.461, 1.104, 10.1], [0.017, 8.71, 8.722], [1.522, 5.725, 9.782], [3.513, 2.834, 5.756], [1.597, 1.207, 11.739], [9.603, 2.641, 11.64], [0.571, 7.324, 5.311], [4.574, 1.642, 6.129], [4.758, 7.742, 8.15], [4.363, 2.37, 11.78], [9.531, 2.034, 10.08], [5.996, 0.125, 9.42], [4.892, 1.06, 12.603], [0.358, 5.767, 5.75], [0.954, 3.421, 9.039], [0.919, 8.928, 10.061], [5.62, 6.753, 7.212], [9.351, 6.058, 8.276], [4.037, 5.168, 10.087], [9.361, 5.017, 9.484], [4.083, 9.208, 5.735], [6.624, 5.288, 10.855], [3.704, 7.433, 13.057], [9.804, 0.37, 6.969], [9.538, 7.465, 9.064], [4.896, 7.964, 5.01], [0.142, 5.61, 7.371], [4.504, 1.344, 7.734], [8.331, 2.878, 12.488], [3.098, 6.627, 14.261], [0.369, 1.413, 7.674], [4.37, 0.25, 5.311], [5.138, 5.208, 11.33], [9.456, 5.36, 5.015], [2.566, 7.704, 11.858], [3.315, 7.041, 8.316], [2.227, 9.056, 11.048], [5.384, 10.059, 13.012], [8.207, 6.273, 7.162], [3.06, 4.377, 6.07], [7.349, 2.369, 6.758], [7.204, 7.943, 19.539], [10.889, 5.676, 24.908], [7.392, 8.483, 24.964], [9.157, 10.827, 20.873], [2.142, 9.634, 24.533], [10.891, 10.926, 24.91], [9.14, 4.384, 24.537], [10.602, 9.526, 20.549], [2.141, 8.164, 23.142], [2.139, 5.64, 22.95], [3.89, 5.676, 24.904], [10.355, 6.754, 17.06], [8.323, 8.777, 13.906], [3.891, 1.8, 23.434], [1.694, 1.121, 14.967], [9.143, 9.633, 24.537], [7.388, 3.234, 24.965], [7.39, 1.797, 23.439], [2.14, 4.384, 24.532], [9.138, 2.913, 23.151], [3.819, 9.549, 21.082], [3.892, 7.05, 23.434], [9.328, 5.622, 20.837], [5.649, 10.89, 22.952], [3.805, 8.05, 17.502], [3.892, 8.486, 24.96], [5.646, 5.64, 22.952], [5.641, 4.384, 24.534], [10.701, 8.994, 17.457], [10.978, 6.87, 21.276], [2.097, 10.744, 20.749], [9.141, 8.163, 23.148], [6.923, 2.445, 17.376], [10.098, 2.221, 15.82], [9.14, 5.637, 22.954], [3.86, 8.101, 19.467], [11.039, 8.02, 19.282], [3.95, 2.807, 19.611], [5.643, 8.164, 23.146], [10.888, 1.798, 23.437], [3.891, 1.542, 21.306], [10.93, 4.396, 20.7], [3.875, 6.803, 21.25], [7.329, 6.507, 21.255], [9.14, 10.888, 22.954], [7.317, 2.688, 19.473], [7.39, 5.674, 24.911], [10.85, 1.464, 21.266], [3.829, 4.222, 21.206], [2.119, 6.747, 19.238], [2.139, 10.889, 22.95], [7.489, 10.634, 17.408], [10.894, 8.486, 24.96], [5.55, 10.563, 20.875], [5.644, 9.634, 24.535], [2.138, 2.913, 23.143], [2.151, 5.358, 20.763], [5.585, 9.234, 19.34], [7.481, 1.706, 21.283], [7.543, 9.493, 20.866], [7.392, 7.048, 23.438], [5.641, 2.915, 23.145], [10.89, 7.049, 23.436], [7.391, 10.924, 24.913], [3.892, 10.927, 24.903], [8.583, 4.169, 19.624], [3.889, 3.236, 24.958], [5.58, 6.679, 19.265], [5.439, 5.495, 20.898], [8.634, 1.021, 18.922], [10.891, 3.236, 24.962], [2.181, 9.318, 19.263], [3.456, 5.662, 16.946], [1.043, 4.851, 16.331], [7.916, 3.26, 14.963], [10.927, 3.04, 18.489], [5.64, 1.371, 19.38], [4.47, 2.703, 17.428], [3.003, 10.329, 16.922], [7.86, 7.258, 11.51], [7.692, 8.777, 17.788], [10.383, 8.044, 16.561], [9.384, 5.261, 15.418], [9.142, 7.126, 19.467], [2.635, 4.215, 19.024], [5.606, 0.639, 16.76], [10.287, 8.276, 15.208], [9.872, 7.233, 13.08], [4.295, 8.944, 13.464], [0.981, 5.316, 13.7], [6.532, 10.272, 14.085], [8.279, 10.545, 15.587], [5.801, 3.941, 19.692], [5.569, 1.952, 17.229], [10.382, 5.556, 16.28], [2.418, 1.449, 19.182], [7.758, 9.848, 14.561], [9.543, 8.051, 14.083], [11.114, 1.638, 15.344]]}, "run_times": ["melt and quench of 2 cells with the learned potential PET-MAD, 64 runs (171 atoms): 2,115 to 7,243 s each on 4 vCPUs (AMD EPYC, Intel Xeon).", "r²SCAN relaxation, 126 runs (171 atoms): 145 to 894 s each on 16 vCPUs (AMD EPYC, Intel Xeon).", "HSE06 single point, 4 runs (171 atoms): 556 to 896 s each on 16 vCPUs (AMD EPYC, Intel Xeon)."]}